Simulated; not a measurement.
{"formula": "PtO", "space_group": "P4_2/mmc", "property": "Bader charges", "method": {"name": "r²SCAN, with Bader's analysis of the density", "program": "our DFT code", "known_error": "In our tests on over 100 crystals, our DFT code's and VASP's mean charges of an element differed by 0.01 e in the median, and by about 0.3 e at most, in perchlorates, where our DFT code's match a calculation with all the electrons."}, "notes": ["A Bader charge is not an oxidation state: in a salt it's usually smaller, and in an alloy it also counts how the atoms share the space.", "Our own script averages the atoms' charges, and gives any maximum of the density on a bond between two like atoms of a non-metal or metalloid to those atoms.", "Electrons between the atoms, as in an electride, count as an atom's unless the density has a maximum there.", "The values leave out spin–orbit coupling."], "caution": "The crystal's structure or ground state is in some doubt; see the notes after the results.", "structure": {"cell": {"a": 3.125, "c": 5.276}, "sites": [["Pt", "2c", 0, 0.5, 0], ["O", "2e", 0, 0, 0.25]], "relaxed_in": "r²SCAN", "starting_structure": "a calculated one from the Materials Project"}, "values": {"mean_charges_e": {"Pt": 0.9, "O": -0.9}, "mean_basin_volumes_Å3": {"Pt": 16.9, "O": 8.8}}, "ground_state": {"method": "r²SCAN", "program": "our DFT code", "energy_above_hull_meV_per_atom": 106, "magnetic_order": "none"}, "notes_on_the_results": {"notes": ["The remaining notes are on the crystal's structure and ground state.", "The ground state's bands, in r²SCAN, touch or overlap only slightly, and that functional can close a real gap.", "Spin–orbit coupling takes the ground state's density of states at the Fermi level from 0.12 to 0.10 per eV per atom."]}, "run_times": {"this_property": ["Our DFT code, r²SCAN single point with Bader charges (4 atoms, 4,050 k-points): 10 s on 4 vCPUs (AMD EPYC)."]}}